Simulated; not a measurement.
{"formula": "NdHO", "space_group": "P4/nmm", "property": "infrared spectrum", "method": {"name": "r²SCAN, from the harmonic vibrations at Γ and the Born charges", "program": "our DFT code", "known_error": "In our tests of r²SCAN on 200 measured infrared and Raman lines of 41 crystals, half of the frequencies were within 1.6% and nine in ten within 7%, soft ones worst, but no intensity was compared with a measurement; none of those tests used our PAW files with 4f in the core."}, "notes": ["By symmetry, the optical modes are 5A1g + 5B1g + 2B2g + 8Eg, seen in Raman spectra alone; 7A2u + 10Eu, seen in infrared spectra alone; and 3A1u + 2A2g + 4B1u + 5B2u, seen in neither.", "Only a few kinds of bond are examined in naming a mode's motion, so it may also stretch others.", "The lines are at their harmonic, transverse frequencies. Stability away from Γ wasn't calculated. Intensities are areas, averaged over directions and for a mole of the formula as it's written. A relative one has the largest as 100, and is null where symmetry forbids the line. Brackets give the direction of the field that is absorbed. Only the main shares of the kinetic energy are given.", "The remaining notes are on the crystal's structure and ground state.", "A real form can lie above another if it is made at high pressure or temperature. DFT can also misrank two forms, as r²SCAN puts rutile above anatase, and hcp Co above bcc.", "Nd is calculated as trivalent, with its 4f electrons held in the core, so their moment and levels are left out. Its PAW file is pslibrary's, regenerated with an added f projector that was set by agreement with VASP.", "The gap in r²SCAN is usually too narrow, but the 4f levels that are left out, above all Pr's and Tb's, can really lie inside a wide gap, and make the real one narrower still."], "caution": "The crystal's structure or ground state is in some doubt; see the notes after the results.", "structure": {"origin_choice": 2, "cell": {"a": 7.894, "c": 5.575}, "sites": [["Nd", "2a", 0.75, 0.25, 0], ["Nd", "2c", 0.25, 0.25, 0.0538], ["Nd", "4e", 0, 0, 0.5], ["O", "8i", 0.25, 0.5147, 0.2561], ["H", "8i", 0.25, 0.0206, 0.7529]], "relaxed_in": "r²SCAN", "starting_structure": "a calculated one from the Materials Project"}, "values": {"infrared_active_lines": 17, "strongest_line_cm-1": 769, "its_intensity_km_per_mol": 1825, "total_intensity_km_per_mol": 5046, "highest_polar_longitudinal_frequency_cm-1": 1126, "lines": [{"frequency_cm-1": 88, "symmetry": "A1u", "relative_intensity": null, "raman_active": false, "kinetic_energy": "Nd 95%"}, {"frequency_cm-1": 89, "symmetry": "B1u", "relative_intensity": null, "raman_active": false, "kinetic_energy": "Nd 99%"}, {"frequency_cm-1": 98, "symmetry": "Eg", "relative_intensity": null, "raman_active": true, "kinetic_energy": "Nd 97%"}, {"frequency_cm-1": 107, "symmetry": "Eu (⊥ c)", "relative_intensity": 0, "raman_active": false, "kinetic_energy": "Nd 97%"}, {"frequency_cm-1": 118, "symmetry": "Eu (⊥ c)", "relative_intensity": 0, "raman_active": false, "kinetic_energy": "Nd 99%"}, {"frequency_cm-1": 124, "symmetry": "B1u", "relative_intensity": null, "raman_active": false, "kinetic_energy": "Nd 99%"}, {"frequency_cm-1": 128, "symmetry": "A2u (∥ c)", "relative_intensity": 0, "raman_active": false, "kinetic_energy": "Nd 98%"}, {"frequency_cm-1": 129, "symmetry": "Eu (⊥ c)", "relative_intensity": 0, "raman_active": false, "kinetic_energy": "Nd 98%"}, {"frequency_cm-1": 131, "symmetry": "B1g", "relative_intensity": null, "raman_active": true, "kinetic_energy": "Nd 96%"}, {"frequency_cm-1": 139, "symmetry": "A1g", "relative_intensity": null, "raman_active": true, "kinetic_energy": "Nd 96%"}, {"frequency_cm-1": 165, "symmetry": "A2u (∥ c)", "relative_intensity": 0, "raman_active": false, "kinetic_energy": "Nd 99%"}, {"frequency_cm-1": 167, "symmetry": "B2u", "relative_intensity": null, "raman_active": false, "kinetic_energy": "Nd 98%"}, {"frequency_cm-1": 171, "symmetry": "Eg", "relative_intensity": null, "raman_active": true, "kinetic_energy": "Nd 96%"}, {"frequency_cm-1": 216, "symmetry": "Eu (⊥ c)", "relative_intensity": 0, "raman_active": false, "kinetic_energy": "Nd 100%"}, {"frequency_cm-1": 217, "symmetry": "A2u (∥ c)", "relative_intensity": 0, "raman_active": false, "kinetic_energy": "Nd 99%"}, {"frequency_cm-1": 238, "symmetry": "A1u", "relative_intensity": null, "raman_active": false, "kinetic_energy": "O 92%", "motion": "stretches Nd–O"}, {"frequency_cm-1": 274, "symmetry": "B2u", "relative_intensity": null, "raman_active": false, "kinetic_energy": "O 96%", "motion": "stretches Nd–O"}, {"frequency_cm-1": 279, "symmetry": "Eu (⊥ c)", "relative_intensity": 29, "raman_active": false, "kinetic_energy": "O 91%", "motion": "stretches Nd–O"}, {"frequency_cm-1": 306, "symmetry": "B1g", "relative_intensity": null, "raman_active": true, "kinetic_energy": "O 94%", "motion": "stretches Nd–O"}, {"frequency_cm-1": 319, "symmetry": "Eu (⊥ c)", "relative_intensity": 50, "raman_active": false, "kinetic_energy": "O 91%", "motion": "stretches Nd–O"}, {"frequency_cm-1": 323, "symmetry": "B2u", "relative_intensity": null, "raman_active": false, "kinetic_energy": "O 85%", "motion": "stretches Nd–O"}, {"frequency_cm-1": 329, "symmetry": "A2u (∥ c)", "relative_intensity": 42, "raman_active": false, "kinetic_energy": "O 86%", "motion": "stretches Nd–O"}, {"frequency_cm-1": 343, "symmetry": "A2g", "relative_intensity": null, "raman_active": false, "kinetic_energy": "O 99%", "motion": "stretches Nd–O"}, {"frequency_cm-1": 344, "symmetry": "B1g", "relative_intensity": null, "raman_active": true, "kinetic_energy": "O 97%", "motion": "stretches Nd–O"}, {"frequency_cm-1": 345, "symmetry": "Eg", "relative_intensity": null, "raman_active": true, "kinetic_energy": "O 96%", "motion": "stretches Nd–O"}, {"frequency_cm-1": 359, "symmetry": "Eg", "relative_intensity": null, "raman_active": true, "kinetic_energy": "O 97%", "motion": "stretches Nd–O"}, {"frequency_cm-1": 369, "symmetry": "B1u", "relative_intensity": null, "raman_active": false, "kinetic_energy": "O 98%", "motion": "stretches Nd–O"}, {"frequency_cm-1": 385, "symmetry": "Eu (⊥ c)", "relative_intensity": 8, "raman_active": false, "kinetic_energy": "O 98%", "motion": "stretches Nd–O"}, {"frequency_cm-1": 391, "symmetry": "A1g", "relative_intensity": null, "raman_active": true, "kinetic_energy": "O 92%", "motion": "stretches Nd–O"}, {"frequency_cm-1": 456, "symmetry": "Eg", "relative_intensity": null, "raman_active": true, "kinetic_energy": "O 94%", "motion": "stretches Nd–O"}, {"frequency_cm-1": 470, "symmetry": "B2g", "relative_intensity": null, "raman_active": true, "kinetic_energy": "O 98%", "motion": "stretches Nd–O"}, {"frequency_cm-1": 477, "symmetry": "A2u (∥ c)", "relative_intensity": 0, "raman_active": false, "kinetic_energy": "O 96%", "motion": "stretches Nd–O"}, {"frequency_cm-1": 478, "symmetry": "A1g", "relative_intensity": null, "raman_active": true, "kinetic_energy": "O 96%", "motion": "stretches Nd–O"}, {"frequency_cm-1": 718, "symmetry": "A1u", "relative_intensity": null, "raman_active": false, "kinetic_energy": "H 97%", "motion": "stretches Nd–H"}, {"frequency_cm-1": 733, "symmetry": "B1g", "relative_intensity": null, "raman_active": true, "kinetic_energy": "H 97%", "motion": "stretches Nd–H"}, {"frequency_cm-1": 769, "symmetry": "Eu (⊥ c)", "relative_intensity": 100, "raman_active": false, "kinetic_energy": "H 98%", "motion": "stretches Nd–H"}, {"frequency_cm-1": 830, "symmetry": "Eg", "relative_intensity": null, "raman_active": true, "kinetic_energy": "H 97%", "motion": "stretches Nd–H"}, {"frequency_cm-1": 830, "symmetry": "B2u", "relative_intensity": null, "raman_active": false, "kinetic_energy": "H 84%, O 15%", "motion": "stretches Nd–H"}, {"frequency_cm-1": 861, "symmetry": "A2g", "relative_intensity": null, "raman_active": false, "kinetic_energy": "H 99%", "motion": "stretches Nd–H"}, {"frequency_cm-1": 876, "symmetry": "Eu (⊥ c)", "relative_intensity": 5, "raman_active": false, "kinetic_energy": "H 98%", "motion": "stretches Nd–H"}, {"frequency_cm-1": 916, "symmetry": "A2u (∥ c)", "relative_intensity": 26, "raman_active": false, "kinetic_energy": "H 98%", "motion": "stretches Nd–H"}, {"frequency_cm-1": 941, "symmetry": "B1u", "relative_intensity": null, "raman_active": false, "kinetic_energy": "H 100%", "motion": "stretches Nd–H"}, {"frequency_cm-1": 953, "symmetry": "B2u", "relative_intensity": null, "raman_active": false, "kinetic_energy": "H 97%", "motion": "stretches Nd–H"}, {"frequency_cm-1": 985, "symmetry": "A1g", "relative_intensity": null, "raman_active": true, "kinetic_energy": "H 95%", "motion": "stretches Nd–H"}, {"frequency_cm-1": 990, "symmetry": "Eu (⊥ c)", "relative_intensity": 0, "raman_active": false, "kinetic_energy": "H 99%", "motion": "stretches Nd–H"}, {"frequency_cm-1": 998, "symmetry": "B1g", "relative_intensity": null, "raman_active": true, "kinetic_energy": "H 99%", "motion": "stretches Nd–H"}, {"frequency_cm-1": 1013, "symmetry": "Eg", "relative_intensity": null, "raman_active": true, "kinetic_energy": "H 97%", "motion": "stretches Nd–H"}, {"frequency_cm-1": 1048, "symmetry": "Eg", "relative_intensity": null, "raman_active": true, "kinetic_energy": "H 99%", "motion": "stretches Nd–H"}, {"frequency_cm-1": 1061, "symmetry": "A2u (∥ c)", "relative_intensity": 16, "raman_active": false, "kinetic_energy": "H 98%", "motion": "stretches Nd–H"}, {"frequency_cm-1": 1080, "symmetry": "A1g", "relative_intensity": null, "raman_active": true, "kinetic_energy": "H 97%", "motion": "stretches Nd–H"}, {"frequency_cm-1": 1089, "symmetry": "B2g", "relative_intensity": null, "raman_active": true, "kinetic_energy": "H 98%", "motion": "stretches Nd–H"}]}, "ground_state": {"method": "r²SCAN", "program": "our DFT code", "energy_above_hull_meV_per_atom": 25, "magnetic_order_without_4f_moments": "none"}, "notes_on_the_results": {"notes": ["The Born charges, as means over directions and each element's atoms, are 3.85 for Nd, −2.79 for O and −1.06 for H.", "The remaining notes are on the crystal's structure and ground state.", "The crystal lies 25 meV per atom above another structure of this formula, one from our own calculations in space group P-62m."]}, "run_times": {"this_property": ["Our DFT code, r²SCAN DFPT Γ-point phonons, permittivity and Born charges with their ground state (24 atoms, 48 k-points): 6.1 min on 16 vCPUs (AMD EPYC)."]}}